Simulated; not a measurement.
{"property": "binding of a point defect to a dislocation", "host": "Si", "host_structure": "diamond-cubic", "dislocation": "30° Shockley partial", "burgers_vector": "1/6⟨112⟩, 2.22 Å long", "line": "⟨110⟩", "glide_plane": "{111}", "form": "glide set, with its core atoms paired along the line", "defect": "interstitial Pt", "series": ["Interstitials at the 30° Shockley partial in Si, by defect", "Interstitial Pt at the dislocations of Si, by dislocation", "Interstitial Pt at the 30° Shockley partial in diamond-cubic elements, by host"], "definition": "The defect's energy in the perfect crystal less that at its best place found at the core, each over the same cell without it, so that a positive value means attraction. The defect is defined by the atoms added and removed, and may take any shape. The main value has the Fermi level at the middle of each method's own gap, and on each side the charge that HSE06 makes stable there, among those found. The cores' own bands keep their filling.", "cell": "A periodic cell of 576 atoms, 15.4 Å long along the line, has two straight dislocations of opposite sign, joined by a ribbon of intrinsic stacking fault. Each lies 18 Å from the nearest other, and the cell was strained to cancel its mean stress, except along the line. One dislocation takes the defect.", "method": "Plane-wave PAW DFT in our DFT code, at 0 K, with no vibrations or spin–orbit coupling. Every run has a cutoff of 330 eV (the middle of its fade, and below the program's default for many elements) and Gaussian smearing of 0.01 eV. r²SCAN relaxed the structures, at its own lattice. The values in HSE06 and a dielectric-dependent r²SCAN hybrid (8.5% exact exchange, which is 1/ε∞ in r²SCAN) are single points on those. Each supercell's energy follows our DFT code's search for lower electronic states, magnetic ones included. The reference is a perfect supercell of 576 atoms with the same length along the line. Forces are under 0.02 eV/Å, at the k-point (¼, ¼, ¼). Charged cells have Kumagai and Oba's correction, with r²SCAN's static permittivity (a mean of 11.7), and the two cells are aligned by the potential at the atoms farthest from the cores. A charge counts only where our own test finds its carriers bound to the defect, and not spread through the cell or along a core. A carrier that only a hybrid's own relaxation would trap is missed.", "search": "At the core the learned potential PET-MAD made 96 relaxations, from unlike hollows and other places and from random leaps. At each charge of the main search another learned potential relaxed 76 starts. In 48 more in all, the interstitial had changed places with a near atom. DFT relaxed 8 structures: the lowest of those, and at other charges its own lowest. The perfect crystal was searched likewise, with 3 in DFT.", "known_errors": "This kind of calculation missed its small check against measurements. In Si, r²SCAN binds neutral O 44% and neutral B 90% more strongly than measured, and neutral Au 53% more weakly, though measurements average over sites. A weaker check of sites, mostly against images of nitride alloys, passed with 9 of 10: in eight cases in GaN, AlN and diamond (four from one experiment) r²SCAN puts the solute on the observed side of the core, as its size alone would, and in GaN it picks the dislocation that gathers more Al, but not the one that gathers more Mg. Binding energies in other hosts, and the charge levels, are unchecked. In 15 repeats, a cell with 1.8 times the atoms changed r²SCAN's binding by 0.025 eV (3%) on average, and by up to 0.08 eV (20%) for a charged dopant in GaAs. In 5, a longer line changed it by 0.016 eV (1%) on average. In 29 random cases, two searches from different seeds, one twice as wide and neither with exchanges of atoms, gave main values within 0.05 eV in 25. For a vacancy and an interstitial in SiC they differed by 0.6 and 0.7 eV (19 and 66%). In 6 cases the energy at some charge differed by over 0.1 eV, so the other charges and the levels are less sure. On 67 bindings in 14 semiconductors, r²SCAN in VASP differed by 0.024 eV (2%) on average, and at most by 0.18 eV (43%), for Cu in InP. That leaves out five in which VASP ended in another spin state, and those in which it gave no value. In 58 tests of r²SCAN, PBEsol and RPBE on small cells, these settings gave forces within 0.5% of those at 600 eV with the default cores.", "charge": {"at_the_core": 0, "in_the_perfect_crystal": 0}, "binding_energy_eV": {"r²SCAN": 1.23, "HSE06": 1.22, "dielectric-dependent r²SCAN hybrid": 1.25}, "agreement": "All find attraction. They span 0.03 eV, or 2% of their mean size.", "by_charge": {"+2": {"r²SCAN at the core": "leaves holes in a band", "r²SCAN in the perfect crystal": "not calculated"}, "+1": {"r²SCAN at the core": "7 Si at 2.34–2.77 Å, 1.0 μB, but not stable while the clean core is neutral, so the core itself may hold these carriers", "r²SCAN in the perfect crystal": "not calculated"}, "0": {"r²SCAN at the core": "6 Si at 2.36–2.56 Å, 0.0 μB", "r²SCAN in the perfect crystal": "6 Si at 2.40 Å, 0.0 μB", "binding_eV": {"r²SCAN": 1.23, "HSE06": 1.22}}}, "charge_levels": {"about": "Transitions between the charges that count, in eV above the perfect crystal's valence edge, so with no shallow, hydrogen-like ones. HSE06 has only the charges that r²SCAN makes stable in or near its gap, at the core or in the crystal. The core's are given only within the window in which the clean core stays neutral, as judged by the clean array's bands and by opening a bond to trap two carriers.", "r²SCAN": {"crystal's_gap": 0.77, "in_the_perfect_crystal": "none found", "window": [0.14, 0.73], "at_the_core": "none found", "binding_eV_with_the_Fermi_level_at_the_window's_ends": [1.23, 1.23]}, "HSE06": {"crystal's_gap": 1.15, "in_the_perfect_crystal": "none found", "window": [0.16, 1.11], "at_the_core": "none found", "binding_eV_with_the_Fermi_level_at_the_window's_ends": [1.22, 1.22]}}, "by_place": {"about": "r²SCAN's binding at each unlike place that it relaxed, with the charge 0 there and in the perfect crystal.", "columns": ["x from the core's middle (Å)", "y", "the clean site's volume (% over the crystal's)", "nearest atoms", "binding (eV)"], "rows": [[0.1, -1.2, 3.7, "6 Si at 2.36–2.56 Å", 1.23], [-1.3, -1.2, 3.3, "5 Si at 2.30–2.49 Å", 0.73], [0.2, -2.7, 3.4, "6 Si at 2.30–2.80 Å", 0.69], [1.6, 1.7, 1.7, "6 Si at 2.30–2.51 Å", 0.55], [3.3, -1.5, 0.3, "7 Si at 2.34–2.69 Å", 0.54]]}, "structures_in_r²SCAN": {"about": "Of the main states. Atoms are given in Å from the guest, with z along the line, and at the core y normal to {111}. The crystal's nearest neighbours are 2.36 Å apart. An interstitial's clean site is the six nearest atoms of the clean cell. A Löwdin charge depends on its basis, and suits only a comparison of the two places.", "clean_core": {"period_ang": 7.7, "in_7.70_ang_of_line": {"rings_of_3_4_5_or_7_atoms": {"5": 3}, "atoms_without_their_four_usual_neighbours": {}}, "shortest_and_longest_bonds_ang": {"Si–Si": [2.31, 2.46]}, "least_and_greatest_bond_angle_deg": [90, 126]}, "at_the_core": {"ang_from_the_core's_middle": 1.2, "side": "away from the extra half-plane (stretched)", "clean_site's_Voronoi_volume_percent_over_the_crystal's": 3.7, "electron's_potential_energy_at_the_clean_site_over_the_far_atoms'_eV": -0.1, "nearest_atoms": "6 Si at 2.36–2.56 Å", "host_atoms_that_moved_over_0.3_bonds": 0, "Lowdin_charge_e": 0.34, "moment_added_to_the_cell_muB": 0.0, "atoms": ["Pt 0.00 0.00 0.00", "Si 2.15 0.97 -0.07", "Si -0.15 2.08 1.10", "Si 1.88 -1.38 -0.48", "Si -0.76 -2.12 -0.95", "Si -2.22 1.03 0.64", "Si -1.88 -1.41 1.02", "Si -0.63 -2.12 2.99", "Si -1.89 -1.34 -2.92", "Si -3.15 1.81 -1.39", "Si 2.85 -2.21 1.47", "Si 1.66 -1.37 3.34", "Si -1.99 1.00 -3.31", "Si -0.06 2.00 3.49", "Si 3.17 1.80 1.86", "Si 3.07 1.80 -2.04"]}, "in_the_perfect_crystal": {"nearest_atoms": "6 Si at 2.40 Å", "host_atoms_that_moved_over_0.3_bonds": 0, "Lowdin_charge_e": 0.32, "moment_added_to_the_cell_muB": 0.0, "relaxation_volume_from_the_cell's_pressure_ang3": 14.0, "atoms": ["Pt 0.00 0.00 0.00", "Si 1.77 1.26 -1.03", "Si -0.59 -2.09 -1.03", "Si 0.59 2.09 1.03", "Si -1.77 -1.26 1.03", "Si -1.78 1.26 1.02", "Si 1.78 -1.26 -1.02", "Si -1.65 1.17 -2.85", "Si 1.65 -1.17 2.85", "Si 0.57 1.99 -2.91", "Si -1.68 -1.21 -2.91", "Si 1.68 1.20 2.91", "Si -0.57 -1.99 2.91", "Si -2.81 1.99 -0.96", "Si 2.81 -1.99 0.96"]}}, "run_times": ["r²SCAN relaxation of the host alone in the dipole's cell, with a search for lower electronic states, in our DFT code (576 atoms): 293 s on 32 vCPUs (AMD EPYC).", "a search of a defect's sites and shapes, with the learned potential PET-MAD, 2 runs (576 atoms): 460 to 545 s each on 16 vCPUs (AMD EPYC).", "r²SCAN relaxation of the defect in the dipole's cell, with a search for lower electronic states, in our DFT code, 8 runs (577 atoms): 35 to 146 s each on one H100.", "relaxations with a learned potential, and not DFT, 9 runs (577 atoms): 2 to 16 s each on one shared H100.", "HSE06 single point of the defect in the dipole's cell, with a search for lower electronic states, in our DFT code (577 atoms): 51 s on one H100.", "HSE06 single point of the host alone in the dipole's cell, with a search for lower electronic states, in our DFT code (576 atoms): 46 s on one H100.", "r²SCAN relaxation of carriers that the clean core traps, in the dipole's cell, with a search for lower electronic states, in our DFT code, 2 runs (576 atoms): 335 to 360 s each on 32 vCPUs (AMD EPYC).", "dielectric-dependent r²SCAN hybrid single point of the defect in the dipole's cell, with a search for lower electronic states, in our DFT code (577 atoms): 67 s on one H100.", "dielectric-dependent r²SCAN hybrid single point of the host alone in the dipole's cell, with a search for lower electronic states, in our DFT code (576 atoms): 57 s on one H200.", "r²SCAN relaxation of the host alone in the perfect supercell, with a search for lower electronic states, in our DFT code (576 atoms): 321 s on 32 vCPUs (AMD EPYC).", "r²SCAN relaxation of the defect in the perfect supercell, with a search for lower electronic states, in our DFT code, 3 runs (577 atoms): 34 to 40 s each on one H100.", "HSE06 single point of the defect in the perfect supercell, with a search for lower electronic states, in our DFT code (577 atoms): 55 s on one H100.", "HSE06 single point of the host alone in the perfect supercell, with a search for lower electronic states, in our DFT code (576 atoms): 47 s on one H100.", "dielectric-dependent r²SCAN hybrid single point of the defect in the perfect supercell, with a search for lower electronic states, in our DFT code (577 atoms): 65 s on one H100.", "dielectric-dependent r²SCAN hybrid single point of the host alone in the perfect supercell, with a search for lower electronic states, in our DFT code (576 atoms): 56 s on one H200."]}